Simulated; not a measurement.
{"formula": "ScAgZnIn", "space_group": "F-43m", "property": "plasma frequency and Fermi velocity", "method": {"name": "r²SCAN", "program": "The DFT code and BoltzTraP2 26.3.1", "known_error": "In our tests on 28 metals, its plasma frequencies missed the measured ones by 13% in the median and were mostly too high, most of all in the magnets Fe and FeSn, at 1.7 and 2.6 times the measured."}, "notes": ["BoltzTraP2 interpolated the bands from 104 irreducible k-points. The sums over the Fermi surface are at 300 K, without spin–orbit coupling. The plasma frequency is Drude's, unscreened. All electrons are taken to have one mean free path λ, which isn't calculated. Correlations that make electrons heavier are left out."], "values": {"plasma_frequency_eV": 5.43, "rms_fermi_velocity_1e5_m_per_s": 8.18, "resistivity_times_mean_free_path_1e-16_ohm_m2": 13.8}, "structure": {"cell": {"a": 6.668}, "sites": [["Sc", "4a", 0, 0, 0], ["Ag", "4c", 0.25, 0.25, 0.25], ["Zn", "4d", 0.75, 0.75, 0.75], ["In", "4b", 0.5, 0.5, 0.5]], "relaxed_in": "r²SCAN", "starting_structure": "a calculated one from the Alexandria database"}, "ground_state": {"method": "r²SCAN", "program": "dft", "energy_above_hull_meV_per_atom": 53, "magnetic_order": "none"}, "notes_on_the_results": {"notes": ["On their own k-mesh, these sums have 0.31 states per eV and atom at the Fermi level."]}, "run_times": {"this_property": ["r²SCAN single point with band energies, 3 runs (4 atoms, 9×9×9 k-mesh): from 7 s (bands at 45 k-points) to 21 s (bands at 320 k-points) on 4 vCPUs (AMD EPYC), summing to 36 s.", "BoltzTraP2, band interpolation and Boltzmann transport, 2 runs (4 atoms, 2 bands): 5 s (45 irreducible k-points) and 5 s (104 irreducible k-points) on 4 vCPUs (AMD EPYC).", "Together these used 3.1 vCPU-minutes."]}}